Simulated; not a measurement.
{"material": "amorphous SiO₂/largely crystalline HfO₂ with an oxide layer of Yb", "family": "dipole layers between amorphous silica and largely crystalline hafnia", "design": {"dopant": "Yb", "codopant": null, "share": 50}, "added_cations_1e14_per_cm2": {"Yb": 7.26}, "method": "Learned potentials made this structure. NEP89 quenched the two films, and PET-MAD relaxed them, and then, with every mass set to 25 u, melted the middle of the stack at 5000 K, held it at 3200 K for 4.5 ps, cooled it to 1400 K in 9 ps and then to 100 K, and relaxed it. r²SCAN in VASP at 420 eV (PAW, Γ point, dipole correction) then relaxed it for up to 12 steps, towards 0.12 eV/Å. Atoms tagged 0 stayed where the potentials put them, and those tagged 2 moved as one body. A threshold shift is the vacuum step of a blank, which is the same stack with a layer of HfO₂, less this stack's. The learned potential is poor for open 4f shells, so it melted Lu in place of Yb, and only the DFT relaxation tells the two apart. There Yb is trivalent, with its 4f electrons held in the core, so their levels are left out of the gap. Our DFT code has no PAW file of Eu, Gd or Yb with 4f in the core, so VASP calculated these cells. The undoped ones are our DFT code's.", "check_against_measurements": "This method missed its check: for six elements, differences between mean shifts were 0.32 V off, where 0.25 was allowed and predicting no change gives 0.44. That supports a large change's direction, and not its size. The other quantities are unchecked. No measured shift was compared for Yb.", "limits": "There is no silicon channel, gate metal or fixed charge, and the layer was put at the interface by hand. The potentials have no explicit long-range electrostatics. PET-MAD's energies favour large dipoles more than r²SCAN's do, so it probably exaggerates differences between layers. The slab's free faces can set its gap. The melt's height is fixed by an assumed volume for each oxide, which the added thickness mostly repeats.", "note": "This is one small glass. Its step scatters from glass to glass by 0.6 to 1.2 V, depending on the layer, so only the mean of many is a prediction. A state's shares are of its weight inside VASP's PAW spheres, and another division would give other shares.", "zero_of_the_shifts": "The blank only adds HfO₂ to HfO₂, which should shift nothing, yet its vacuum step lies 0.26 ± 0.05 V from that of the stack with no layer, for an unknown cause. So the zero of these shifts is unsure by about that much, and those from the blank were mostly more negative than the measured ones.", "threshold_shift_of_all_cells_V": {"mean": -0.272, "standard_error": 0.088, "cells": 127, "mean_from_the_stack_with_no_layer": -0.004}, "r2SCAN": {"vacuum_step_hafnia_less_silica_eV": -2.27, "slab_gap_eV": 3.711, "highest_filled_state_shares": {"O": 0.93, "Si": 0.01, "Hf": 0.0, "Yb": 0.06}, "lowest_empty_state_shares": {"O": 0.15, "Si": 0.0, "Hf": 0.84, "Yb": 0.01}, "threshold_shift_V": 1.243, "largest_force_left_eV_per_angstrom": 0.217, "dopants": {"Yb": {"effective_coordination_number": 5.28, "oxygen_bond_angstrom": 2.191, "share_of_its_oxygens_on_Si": 0.44, "share_of_its_oxygens_on_Hf": 0.62}}, "Si_O_Si_bridges": 38, "oxygens_on_one_Si": 20, "O_O_bonds": 0}, "structure_from_the_learned_potentials": {"cell_angstrom": [10.5, 10.5, 29.0], "elements": "O Si O Si O O O O O O Si O Si O O O O Si O Si O O O Si O O Si O O O O Si Si Si O O Si O Si O O O O O O O Si Si Si O Si O Si Si O Si O O O O Si O Si Si O O O O O O Si O O Hf O O O O O O O Hf O O Hf O O Hf Hf Hf Hf O O O O O Hf O O O O O Hf O Hf Hf Hf O Hf O Hf Hf O O O Hf O Hf Hf O O O O Hf O O O O O O Hf O O Hf O O Hf O O Hf Hf O O O O Yb Yb O Yb Yb O Yb O Yb O O Yb Yb O O O O O O", "tags": "10001100010110110101101110011001111100011100111000100111100001000000010011211212221112221112221121211221212112211211211221221222211222112112221111111111111111111111", "positions_angstrom": [[1.65, 3.595, 10.05], [8.499, 0.38, 6.522], [6.005, 5.307, 8.115], [9.253, 5.872, 7.057], [8.304, 5.626, 10.675], [6.908, 3.562, 10.004], [2.183, 1.842, 8.303], [8.112, 10.235, 7.966], [0.698, 2.908, 6.383], [6.923, 0.675, 10.03], [9.8, 2.844, 7.23], [8.324, 8.128, 10.637], [1.056, 2.19, 9.455], [5.594, 0.103, 7.496], [3.495, 3.787, 12.194], [5.97, 9.09, 15.457], [1.512, 9.627, 7.972], [4.866, 8.377, 10.114], [10.091, 1.973, 8.566], [9.114, 6.876, 9.978], [4.282, 4.112, 9.713], [7.318, 10.379, 5.51], [9.773, 10.5, 12.247], [3.014, 4.276, 10.733], [8.341, 3.324, 12.239], [7.854, 5.862, 6.225], [1.434, 7.113, 6.208], [5.0, 9.172, 11.544], [3.194, 8.627, 9.823], [1.994, 0.681, 5.943], [9.397, 4.352, 7.596], [7.305, 9.602, 14.661], [2.866, 6.098, 16.373], [9.997, 8.493, 15.844], [7.383, 8.918, 13.211], [1.829, 0.629, 13.113], [5.011, 2.874, 6.307], [5.503, 6.865, 6.007], [4.252, 7.87, 6.015], [5.228, 6.862, 10.405], [1.692, 8.028, 12.174], [0.914, 1.312, 10.81], [9.069, 6.907, 8.321], [4.816, 9.271, 5.299], [0.886, 5.737, 13.023], [2.519, 5.825, 10.919], [7.541, 4.304, 11.281], [2.5, 8.381, 8.363], [2.096, 2.129, 6.699], [8.59, 2.023, 6.5], [1.298, 6.587, 11.657], [5.71, 4.23, 5.726], [5.738, 3.947, 8.991], [0.269, 5.869, 14.502], [10.133, 7.342, 14.73], [0.422, 1.092, 12.404], [9.784, 7.89, 17.384], [1.685, 7.072, 7.828], [0.053, 6.23, 6.089], [9.991, 10.393, 6.216], [1.025, 9.971, 6.442], [6.435, 5.031, 12.203], [6.66, 10.376, 8.678], [6.28, 5.552, 6.514], [3.852, 8.416, 7.482], [5.303, 1.534, 5.425], [3.381, 3.003, 6.273], [5.571, 2.79, 7.852], [1.128, 8.597, 5.613], [0.115, 6.722, 10.54], [5.718, 0.02, 5.873], [2.946, 6.941, 5.522], [1.112, 10.407, 20.011], [8.11, 9.082, 18.237], [6.406, 9.003, 21.881], [4.287, 1.47, 15.443], [3.092, 2.8, 17.962], [6.404, 3.756, 21.882], [10.355, 2.2, 13.455], [8.157, 3.43, 23.693], [8.156, 8.681, 23.694], [4.654, 4.87, 22.176], [6.366, 5.102, 17.977], [4.442, 7.648, 19.501], [9.87, 1.099, 19.62], [9.905, 9.004, 21.878], [1.163, 0.988, 23.641], [8.155, 10.119, 22.168], [8.767, 3.084, 14.192], [4.764, 9.181, 18.268], [6.131, 1.915, 15.713], [9.908, 1.029, 21.687], [4.657, 0.988, 23.64], [2.903, 3.757, 21.883], [8.054, 5.09, 19.922], [6.119, 2.564, 17.728], [4.657, 10.118, 22.169], [4.766, 10.341, 19.937], [1.154, 3.428, 23.701], [3.259, 7.66, 16.689], [9.616, 4.773, 14.68], [6.406, 6.28, 21.691], [2.905, 7.534, 23.272], [8.217, 2.349, 19.312], [2.905, 2.281, 23.268], [4.692, 3.829, 18.473], [9.906, 2.283, 23.269], [8.248, 2.854, 16.221], [2.801, 6.374, 19.669], [1.151, 8.681, 23.695], [1.155, 4.868, 22.175], [8.037, 3.84, 17.965], [6.397, 7.903, 17.94], [2.908, 1.034, 21.68], [8.046, 10.34, 20.017], [1.218, 3.541, 17.513], [4.651, 3.428, 23.696], [6.484, 6.5, 19.497], [4.496, 7.913, 14.923], [9.909, 3.753, 21.882], [8.148, 0.991, 23.638], [1.271, 5.065, 20.062], [1.162, 6.24, 23.644], [1.154, 10.12, 22.167], [8.242, 7.647, 19.608], [2.91, 6.284, 21.688], [2.904, 9.008, 21.886], [9.905, 6.28, 21.691], [8.157, 6.24, 23.646], [0.795, 2.338, 19.033], [6.417, 1.24, 19.529], [6.404, 1.03, 21.682], [4.657, 8.677, 23.694], [6.406, 7.532, 23.273], [4.01, 5.671, 15.348], [6.442, 10.445, 17.931], [9.906, 7.536, 23.27], [9.72, 10.401, 18.07], [4.64, 5.154, 20.011], [6.404, 2.282, 23.266], [8.157, 4.87, 22.173], [4.656, 6.237, 23.65], [6.356, 3.391, 14.471], [4.802, 2.45, 19.894], [1.389, 5.67, 15.767], [1.11, 9.292, 18.075], [9.972, 6.247, 19.434], [6.034, 8.92, 9.147], [2.885, 1.264, 19.492], [4.841, 4.637, 13.528], [0.777, 9.479, 15.893], [2.313, 0.67, 15.244], [5.126, 6.864, 13.439], [7.991, 10.045, 11.435], [3.051, 10.241, 17.83], [1.163, 2.315, 16.093], [2.966, 9.548, 12.192], [6.584, 7.143, 11.923], [9.907, 4.623, 17.88], [1.317, 7.551, 19.206], [7.323, 0.728, 14.563], [8.515, 9.204, 15.72], [3.373, 9.298, 14.246], [2.916, 5.287, 17.801]]}, "structure_after_r2SCAN": {"cell_angstrom": [10.5, 10.5, 29.0], "elements": "O Si O Si O O O O O O Si O Si O O O O Si O Si O O O Si O O Si O O O O Si Si Si O O Si O Si O O O O O O O Si Si Si O Si O Si Si O Si O O O O Si O Si Si O O O O O O Si O O Hf O O O O O O O Hf O O Hf O O Hf Hf Hf Hf O O O O O Hf O O O O O Hf O Hf Hf Hf O Hf O Hf Hf O O O Hf O Hf Hf O O O O Hf O O O O O O Hf O O Hf O O Hf O O Hf Hf O O O O Yb Yb O Yb Yb O Yb O Yb O O Yb Yb O O O O O O", "tags": "10001100010110110101101110011001111100011100111000100111100001000000010011211212221112221112221121211221212112211211211221221222211222112112221111111111111111111111", "positions_angstrom": [[1.595, 3.501, 10.063], [8.499, 0.38, 6.522], [6.005, 5.307, 8.115], [9.253, 5.872, 7.057], [8.393, 5.593, 10.647], [6.997, 3.524, 9.864], [2.183, 1.842, 8.303], [8.112, 10.235, 7.966], [0.698, 2.908, 6.383], [6.85, 0.641, 10.06], [9.8, 2.844, 7.23], [8.238, 8.091, 10.637], [1.027, 2.105, 9.444], [5.594, 0.103, 7.496], [3.431, 3.612, 12.119], [5.768, 8.451, 15.466], [1.512, 9.627, 7.972], [4.905, 8.337, 10.064], [10.091, 1.973, 8.566], [9.128, 6.917, 9.967], [4.294, 4.05, 9.723], [7.318, 10.379, 5.51], [9.528, 10.487, 12.179], [2.975, 4.168, 10.677], [8.538, 3.192, 12.004], [7.854, 5.862, 6.225], [1.434, 7.113, 6.208], [5.087, 9.135, 11.5], [3.205, 8.623, 9.83], [1.994, 0.681, 5.943], [9.397, 4.352, 7.596], [7.094, 9.046, 14.671], [2.732, 5.721, 16.101], [9.944, 8.208, 15.628], [7.324, 8.376, 13.248], [1.668, 0.351, 13.05], [5.011, 2.874, 6.307], [5.503, 6.865, 6.007], [4.252, 7.87, 6.015], [5.188, 6.803, 10.303], [1.945, 7.762, 12.331], [0.892, 1.158, 10.765], [9.069, 6.907, 8.321], [4.816, 9.271, 5.299], [0.731, 5.511, 12.776], [2.493, 5.719, 10.797], [7.679, 4.196, 11.142], [2.5, 8.381, 8.363], [2.096, 2.129, 6.699], [8.59, 2.023, 6.5], [1.322, 6.489, 11.589], [5.71, 4.23, 5.726], [5.738, 3.947, 8.991], [0.137, 5.693, 14.255], [10.04, 7.192, 14.396], [0.31, 0.936, 12.328], [9.851, 7.437, 17.107], [1.685, 7.072, 7.828], [0.053, 6.23, 6.089], [9.991, 10.393, 6.216], [1.025, 9.971, 6.442], [6.517, 4.794, 12.093], [6.66, 10.376, 8.678], [6.28, 5.552, 6.514], [3.852, 8.416, 7.482], [5.303, 1.534, 5.425], [3.381, 3.003, 6.273], [5.571, 2.79, 7.852], [1.128, 8.597, 5.613], [0.152, 6.91, 10.524], [5.718, 0.02, 5.873], [2.946, 6.941, 5.522], [1.18, 9.86, 19.728], [8.173, 8.58, 18.018], [6.447, 8.453, 21.582], [4.251, 1.473, 15.26], [3.106, 2.379, 17.868], [6.445, 3.206, 21.583], [10.382, 2.092, 13.392], [8.198, 2.88, 23.394], [8.197, 8.132, 23.395], [4.695, 4.321, 21.877], [6.405, 4.596, 17.712], [4.42, 7.132, 19.096], [9.926, 0.572, 19.354], [9.946, 8.454, 21.578], [1.204, 0.438, 23.342], [8.196, 9.569, 21.868], [8.751, 2.964, 13.982], [4.843, 8.681, 17.888], [6.151, 1.613, 15.447], [9.949, 0.48, 21.387], [4.698, 0.438, 23.341], [2.943, 3.207, 21.584], [8.075, 4.556, 19.656], [6.187, 2.049, 17.51], [4.698, 9.568, 21.869], [4.825, 9.792, 19.619], [1.194, 2.878, 23.402], [3.093, 7.301, 16.417], [9.427, 4.681, 14.519], [6.446, 5.73, 21.392], [2.946, 6.984, 22.973], [8.28, 1.802, 19.028], [2.946, 1.731, 22.969], [4.764, 3.281, 18.257], [9.947, 1.734, 22.97], [8.22, 2.462, 15.952], [2.837, 5.878, 19.377], [1.192, 8.131, 23.396], [1.196, 4.319, 21.876], [8.068, 3.342, 17.748], [6.479, 7.397, 17.754], [2.949, 0.484, 21.381], [8.09, 9.813, 19.76], [1.247, 3.149, 17.498], [4.692, 2.878, 23.397], [6.526, 5.981, 19.218], [4.226, 7.578, 14.592], [9.949, 3.203, 21.583], [8.189, 0.441, 23.339], [1.316, 4.521, 19.748], [1.202, 5.691, 23.345], [1.195, 9.57, 21.868], [8.3, 7.105, 19.36], [2.951, 5.734, 21.389], [2.945, 8.459, 21.587], [9.946, 5.73, 21.392], [8.198, 5.69, 23.347], [0.848, 1.822, 18.898], [6.475, 0.696, 19.252], [6.444, 0.481, 21.383], [4.698, 8.128, 23.395], [6.447, 6.982, 22.974], [3.885, 5.326, 15.076], [6.52, 9.929, 17.662], [9.947, 6.986, 22.971], [9.789, 9.875, 17.841], [4.672, 4.648, 19.735], [6.444, 1.733, 22.967], [8.198, 4.32, 21.874], [4.696, 5.688, 23.351], [6.489, 3.013, 14.131], [4.891, 1.918, 19.662], [1.256, 5.481, 15.471], [1.212, 8.769, 17.785], [10.01, 5.772, 19.16], [6.052, 8.894, 9.097], [2.94, 0.73, 19.224], [4.889, 4.323, 13.37], [0.715, 9.2, 15.673], [2.335, 0.432, 15.127], [4.998, 6.548, 13.193], [7.665, 9.921, 11.571], [3.127, 9.822, 17.493], [1.186, 2.015, 16.013], [2.959, 9.489, 12.027], [6.586, 6.888, 11.795], [9.912, 4.146, 17.671], [1.339, 7.045, 18.981], [6.956, 0.135, 14.404], [8.383, 8.819, 15.694], [3.49, 9.269, 14.073], [2.814, 4.86, 17.492]]}, "run_times": ["melt and quench of 2 cells with the learned potential PET-MAD, 64 runs (164 atoms): 2,050 to 5,884 s each on 4 vCPUs (AMD EPYC, Intel Xeon).", "r²SCAN relaxation in VASP, 128 runs (164 atoms): 921 to 14,231 s each on 16 vCPUs (AMD EPYC, Intel Xeon).", "HSE06 single point in VASP, 4 runs (164 atoms): 1,206 to 1,840 s each on 16 vCPUs (AMD EPYC)."]}